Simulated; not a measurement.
{"formula": "Cs3Na2SnP3", "space_group": "Cmce", "property": "band gap under pressure", "method": {"name": "r²SCAN+rVV10, from cells of slightly less and more volume with the shape and atoms relaxed, at 0 K", "program": "dft", "known_error": "In our tests of r²SCAN on nine mostly stiff crystals without moments, the gap's dE/d ln V was on average 1.0 eV from the measured one and its dE/dP 7 meV per GPa, though a soft crystal's error per GPa can be many times that."}, "notes": ["The slopes leave out spin–orbit coupling, which can change them.", "The remaining notes are on the crystal's structure and ground state.", "The gap in r²SCAN+rVV10 is typically 20 to 30% too narrow, by our tests."], "caution": "Some of these results are doubtful; see the notes after them.", "values": {"gap_slope_with_pressure_meV_per_GPa": null, "gap_slope_with_log_volume_eV": null, "least_direct_gap_slope_with_log_volume_eV": null, "hydrostatic_bulk_modulus_GPa": 23.1}, "structure": {"cell": {"a": 20.296, "b": 6.809, "c": 16.146}, "sites": [["Cs", "8f", 0, 0.2245, 0.1823], ["Cs", "16g", 0.1674, 0.2228, 0.8239], ["Na", "8d", 0.0805, 0, 0], ["Na", "8d", 0.2451, 0, 0], ["Sn", "8d", 0.4121, 0, 0], ["P", "8f", 0, 0.2015, 0.4164], ["P", "16g", 0.1577, 0.2192, 0.5924]], "relaxed_in": "r²SCAN+rVV10", "starting_structure": "a calculated one from the Materials Project"}, "ground_state": {"method": "r²SCAN+rVV10", "program": "dft", "energy_above_hull_meV_per_atom": 0, "band_gap_eV": 1.54, "band_gap_with_spin_orbit_eV": 1.53, "magnetic_order": "none"}, "notes_on_the_results": {"notes": ["With 2% less and more volume (steps of 0.02 in ln V), and the shape and atoms relaxed, the pressure changes by +0.49 and −0.43 GPa, which is a bulk modulus of 23.1 GPa. Each 1% of volume changes a by 0.31%, b by 0.32% and c by 0.37%.", "The r²SCAN+rVV10 gap changes by 0 meV when squeezed and by −33 meV when stretched. Those make no single slope. The squeezed side alone gives a dE/d ln V of 0.02 eV and the stretched side −1.65, and neither counts as a result.", "The least direct gap changes by −15 meV when squeezed and by −18 meV when stretched. Those make no single slope. The squeezed side alone gives a dE/d ln V of 0.75 eV and the stretched side −0.89, and neither counts as a result."]}, "run_times": {"this_property": ["r²SCAN+rVV10 relaxation in a fixed cell, 6 runs (36 atoms, 48 k-points): from 30 s (4 steps) to 59 s (3 steps) on 16 vCPUs, summing to 4.6 min.", "r²SCAN+rVV10 single point with band energies, 3 runs (36 atoms, 12 k-points, bands at 16 k-points): 16 to 42 s each on 16 vCPUs (Intel Xeon), summing to 81 s.", "Together these used 96 vCPU-minutes."]}}